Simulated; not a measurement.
{"formula": "Sr6TiO8", "space_group": "Fm-3m", "property": "refractive index and optical absorption", "method": {"name": "r²SCAN by independent particles, moved to HSE06's gap, without excitons, local fields, phonons or spin–orbit coupling", "program": "dft", "known_error": "In our tests on 54 crystals with direct gaps over 1.2 eV, it missed the refractive index measured below the gap by 3% on average, while Abbe numbers were about a quarter too high, and absorption near the edge was often only half the measured."}, "notes": ["The onsets share the error of HSE06's gap. In our tests on 35 oxides of early transition metals to which it gave over 4 eV, HSE06's gap was always wider than the measured one, mostly an edge of absorption, by 1.0 eV on average.", "The remaining notes are on the crystal's structure and ground state.", "In a wide-gap oxide of Ti, V, Nb, Ta, Mo or W, the gap in r²SCAN is typically 0 to 15% below the measured edge of absorption, by our tests."], "structure": {"cell": {"a": 10.024}, "sites": [["Sr", "24d", 0, 0.25, 0.25], ["Ti", "4a", 0, 0, 0], ["O", "8c", 0.25, 0.25, 0.25], ["O", "24e", 0.203, 0, 0]], "relaxed_in": "r²SCAN", "starting_structure": "a guess, made by putting other elements into a structure that a learned potential had relaxed, and scaling its cell"}, "values": {"refractive_index_at_long_wavelengths": 1.87, "electronic_permittivity": 3.49, "refractive_index_at_589_nm": 1.91, "abbe_number": 27, "onset_of_direct_absorption_at_1_per_μm_eV": 4.78, "onset_above_band_gap_eV": 0.04, "onset_of_direct_absorption_at_10_per_μm_eV": 4.93, "direct_absorption_at_589_nm_per_μm": 0, "efficiency_of_an_ideal_solar_cell_0.5_μm_thick_by_direct_absorption_percent": 0.0}, "ground_state": {"method": "r²SCAN", "program": "dft", "energy_above_hull_meV_per_atom": 74, "magnetic_order": "none"}, "notes_on_the_results": {"notes": ["Every transition is moved up by 0.98 eV, which makes the least direct gap 4.77 eV, as in HSE06. The band gap in HSE06 is 4.75 eV, and without phonons nothing is absorbed between the two.", "The transition across r²SCAN's least direct gap, at Γ, is allowed: its Kane energy 2|p|²/m is 2.94 eV, as a mean over polarisations. That is summed over the 3 transitions within about 0.03 eV of the lowest. Another strong transition lies only 0.05 eV higher, and isn't counted.", "Up to 12 eV, the mean ε₂, smoothed, has 5 peaks, of which the lowest in energy and the most prominent are 4.2 at 5.2 eV, 2.8 at 7.4 eV, 3.3 at 8.7 eV and 4.8 at 10.4 eV."]}, "run_times": {"this_property": ["HSE06 single point with band energies (15 atoms, 3×3×3 k-mesh, bands at 1 k-point): 13 s on 16 vCPUs (AMD EPYC).", "r²SCAN single point with independent-particle optics, 2 runs (15 atoms, 4×4×4 k-mesh): 17 s (1 k-point for the optics, 64 empty bands) and 88 s (87 empty bands) on 4 vCPUs (AMD EPYC).", "Together these used 10 vCPU-minutes."]}}